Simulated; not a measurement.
{"formula": "Ba5Nb5O14", "space_group": "P2/m", "property": "band gap", "method": {"name": "HSE06, without phonons or spin–orbit coupling", "program": "dft", "known_error": "In our tests HSE06 left no gap in two magnets that are measured to have one of about 1 eV or more."}, "notes": ["The calculation keeps the crystal's symmetry, so it could miss a gap that needs orbitals or charges to order, or atoms to pair.", "An atomic sphere holds only a third to three quarters of a 4d or 5d ion's spin.", "The remaining notes are on the crystal's structure and ground state.", "Without a U, r²SCAN can turn an insulating oxide or halide with moments into a metal.", "r²SCAN can give a metal moments that are too large, or that the real one lacks, and can choose the wrong order."], "caution": "The crystal's structure or ground state is in some doubt; see the notes after the results.", "structure": {"cell": {"a": 9.163, "b": 4.093, "c": 9.176, "beta": 90.1}, "sites": [["Ba", "1a", 0, 0, 0], ["Ba", "2m", 0.2003, 0, 0.6001], ["Ba", "2m", 0.3993, 0, 0.2006], ["Nb", "1h", 0.5, 0.5, 0.5], ["Nb", "2n", 0.0994, 0.5, 0.3003], ["Nb", "2n", 0.3012, 0.5, 0.9], ["O", "1e", 0.5, 0.5, 0], ["O", "1g", 0.5, 0, 0.5], ["O", "2m", 0.0975, 0, 0.3041], ["O", "2m", 0.3005, 0, 0.8998], ["O", "2n", 0.1006, 0.5, 0.796], ["O", "2n", 0.1992, 0.5, 0.0975], ["O", "2n", 0.2969, 0.5, 0.4028], ["O", "2n", 0.4053, 0.5, 0.7018]], "relaxed_in": "r²SCAN", "starting_structure": "a calculated one from the Alexandria database"}, "values": {"band_gap_eV": 0.0, "sizes_of_the_largest_moments_within_atomic_spheres_μB": {"Nb": 0.15}}, "ground_state": {"method": "r²SCAN", "program": "dft", "energy_above_hull_meV_per_atom": 69, "band_gap_eV": 0.0, "magnetic_order": "ferromagnetic", "kind_of_order_is_decided_in_this_method": false}, "notes_on_the_results": {"notes": ["Neither spin has a gap at the Fermi level in HSE06.", "The remaining notes are on the crystal's structure and ground state.", "The magnetic order is undecided, since the lowest states are too close to rank with confidence."]}, "run_times": {"this_property": ["HSE06 single point with band energies (24 atoms, 48 k-points, bands at 9 k-points, spin-polarised): 29 min on 16 vCPUs (AMD EPYC).", "HSE06 single point with band energies (24 atoms, 48 k-points, bands at 9 k-points, spin-polarised): 14 min on 32 vCPUs (AMD EPYC).", "PBEsol+U single point (24 atoms, 8 k-points, spin-polarised): 4.3 min on 4 vCPUs (AMD EPYC).", "PBEsol+U search for the lowest filling of the orbitals (24 atoms, 8 k-points, spin-polarised, light settings): 5.7 min on 4 vCPUs (AMD EPYC).", "PBEsol+U single point (24 atoms, 8 k-points, spin-polarised): 21 s on 4 vCPUs (AMD EPYC).", "Together these used 16 vCPU-hours."]}}